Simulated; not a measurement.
{"material": "amorphous La₀.₈P₀.₂O₁.₇ on 4H-SiC", "family": "amorphous insulators on GaN and silicon carbide", "design": {"channel": "4H-SiC", "host": "La", "guest": "P", "share": 0.2, "nitrogen": 0}, "what": "one periodic stack of amorphous La₀.₈P₀.₂O₁.₇ and 4H-SiC(0001), with two interfaces", "formula": "La27C120H24O70P7Si120", "method": "Quenched from the melt with the learned potential PET-MAD, and partly relaxed in r²SCAN with the channel's inner planes held. The barriers use this stack's line-up, HSE06 edges for the channel, and dielectric-dependent PBE0 edges for the vibrating glass. The channel is two mirrored halves, whose backs are capped with hydrogen and face each other across a gap.", "check_against_measurements": {"summary": "Barriers for holes were compared with 18 photoemission values from three groups, mostly of simple oxides on GaN. A change of insulator within one group's values was 0.63 eV off, against 1.03 eV for predicting no change, but among the metal oxides alone it was hardly better than predicting no change. Barriers for electrons failed the same check (1.6 eV off, no better than no change), and oxynitrides, the interface's own dipole and the other properties are unchecked.", "properties": {"barrier for holes": {"bar": "missed, with an error in a change of 0.63 eV, where 0.5 was allowed and predicting no change gives 1.03", "least_change_taken_as_resolved": "0.65 eV"}}, "failed": {"barrier for electrons": "an error in a change of 1.63 eV, against a bar of 0.50 and 1.60 for predicting no change"}}, "known_limit": "Against 12 measured cases on GaN and SiC, ten of this method's conduction edges were within about 0.8 eV, as often high as low. MgO's was about 3 eV too low, and that of an oxide of Al and Ti 1.5 eV too high. So a change in the barrier for electrons between insulators was no better than predicting none.", "caveats": ["By our own rule, a cell is partly crystallised if its cations' strongest Bragg peak is over half a perfect crystal's. Glassy ones have 0.15 to 0.4 of it, and some lie between.", "The hybrid's gaps of these glasses can miss those of real films by about 2 eV either way. Silica's is 9.9 eV against a measured 8.9 (Afanas'ev and Stesmans, 2000), and MgO's barriers on GaN are 2.3 eV for holes and 0.1 for electrons, against a measured 1.2 and 2.8 (Supardan and colleagues, 2019)."], "quench_ps": 13.8, "partly_crystallised": false, "strongest_bragg_peak_of_the_cations": 0.305, "barriers_ev": {"electrons": 2.119, "holes": 0.617}, "r2scan_gap_at_one_k_point_ev": 1.537, "largest_force_left_ev_angstrom": 0.244, "structure_from_learned_potential": {"lattice_angstrom": [[9.228, 5.328, 0.0], [-9.228, 5.328, 0.0], [0.0, 0.0, 46.546]], "sites_fractional": [["Si", 0.002, 0.5034, 0.591], ["Si", 0.1643, 0.8405, 0.5913], ["Si", 0.9955, 0.9971, 0.5848], ["Si", 0.1675, 0.3302, 0.5905], ["Si", 0.3315, 0.6659, 0.5906], ["Si", 0.3388, 0.1677, 0.5857], ["Si", 0.4999, 0.5001, 0.5867], ["Si", 0.6658, 0.8324, 0.5899], ["Si", 0.4989, 0.996, 0.5911], ["Si", 0.6671, 0.3351, 0.5859], ["Si", 0.8325, 0.668, 0.5892], ["Si", 0.8326, 0.1693, 0.5891], ["C", 0.1663, 0.671, 0.577], ["C", 0.3344, 1.0, 0.5756], ["C", 0.169, 0.1658, 0.5752], ["C", 0.3316, 0.4984, 0.5759], ["C", 0.4987, 0.8312, 0.5757], ["C", 0.501, 0.3349, 0.5731], ["C", 0.6658, 0.6662, 0.5752], ["C", 0.8305, 0.0024, 0.5751], ["C", 0.6654, 0.1663, 0.5757], ["C", 0.8349, 0.501, 0.5755], ["C", 0.9973, 0.8315, 0.5743], ["C", 0.0019, 0.3347, 0.5767], ["Si", 0.1667, 0.6679, 0.5358], ["Si", 0.3334, 0.999, 0.5349], ["Si", 0.1666, 0.1662, 0.5343], ["Si", 0.3328, 0.5001, 0.535], ["Si", 0.4992, 0.8327, 0.5354], ["Si", 0.5001, 0.3337, 0.5333], ["Si", 0.6663, 0.6668, 0.5347], ["Si", 0.8326, 0.0003, 0.5345], ["Si", 0.6663, 0.166, 0.5348], ["Si", 0.8344, 0.5006, 0.5348], ["Si", 0.9997, 0.8329, 0.5343], ["Si", 0.0005, 0.334, 0.5354], ["C", 0.1667, 0.5, 0.5213], ["C", 0.3333, 0.8333, 0.5213], ["C", 0.1667, 1.0, 0.5213], ["C", 0.3333, 0.3333, 0.5213], ["C", 0.5, 0.6667, 0.5213], ["C", 0.5, 0.1667, 0.5213], ["C", 0.6667, 0.5, 0.5213], ["C", 0.8333, 0.8333, 0.5213], ["C", 0.6667, 1.0, 0.5213], ["C", 0.8333, 0.3333, 0.5213], ["C", 0.0, 0.6667, 0.5213], ["C", 0.0, 0.1667, 0.5213], ["Si", 0.1667, 0.5, 0.4806], ["Si", 0.3333, 0.8333, 0.4806], ["Si", 0.1667, 1.0, 0.4806], ["Si", 0.3333, 0.3333, 0.4806], ["Si", 0.5, 0.6667, 0.4806], ["Si", 0.5, 0.1667, 0.4806], ["Si", 0.6667, 0.5, 0.4806], ["Si", 0.8333, 0.8333, 0.4806], ["Si", 0.6667, 1.0, 0.4806], ["Si", 0.8333, 0.3333, 0.4806], ["Si", 0.0, 0.6667, 0.4806], ["Si", 0.0, 0.1667, 0.4806], ["C", 0.1667, 0.6667, 0.467], ["C", 0.3333, 0.0, 0.467], ["C", 0.1667, 0.1667, 0.467], ["C", 0.3333, 0.5, 0.467], ["C", 0.5, 0.8333, 0.467], ["C", 0.5, 0.3333, 0.467], ["C", 0.6667, 0.6667, 0.467], ["C", 0.8333, 0.0, 0.467], ["C", 0.6667, 0.1667, 0.467], ["C", 0.8333, 0.5, 0.467], ["C", 0.0, 0.8333, 0.467], ["C", 0.0, 0.3333, 0.467], ["Si", 0.1667, 0.6667, 0.4265], ["Si", 0.3333, 0.0, 0.4265], ["Si", 0.1667, 0.1667, 0.4265], ["Si", 0.3333, 0.5, 0.4265], ["Si", 0.5, 0.8333, 0.4265], ["Si", 0.5, 0.3333, 0.4265], ["Si", 0.6667, 0.6667, 0.4265], ["Si", 0.8333, 0.0, 0.4265], ["Si", 0.6667, 0.1667, 0.4265], ["Si", 0.8333, 0.5, 0.4265], ["Si", 0.0, 0.8333, 0.4265], ["Si", 0.0, 0.3333, 0.4265], ["C", 1.0, 0.5, 0.4131], ["C", 0.1667, 0.8333, 0.4131], ["C", 0.0, 0.0, 0.4131], ["C", 0.1667, 0.3333, 0.4131], ["C", 0.3333, 0.6667, 0.4131], ["C", 0.3333, 0.1667, 0.4131], ["C", 0.5, 0.5, 0.4131], ["C", 0.6667, 0.8333, 0.4131], ["C", 0.5, 1.0, 0.4131], ["C", 0.6667, 0.3333, 0.4131], ["C", 0.8333, 0.6667, 0.4131], ["C", 0.8333, 0.1667, 0.4131], ["Si", 1.0, 0.5, 0.3724], ["Si", 0.1667, 0.8333, 0.3724], ["Si", 0.0, 0.0, 0.3724], ["Si", 0.1667, 0.3333, 0.3724], ["Si", 0.3333, 0.6667, 0.3724], ["Si", 0.3333, 0.1667, 0.3724], ["Si", 0.5, 0.5, 0.3724], ["Si", 0.6667, 0.8333, 0.3724], ["Si", 0.5, 1.0, 0.3724], ["Si", 0.6667, 0.3333, 0.3724], ["Si", 0.8333, 0.6667, 0.3724], ["Si", 0.8333, 0.1667, 0.3724], ["C", 0.1667, 0.6667, 0.3588], ["C", 0.3333, 0.0, 0.3588], ["C", 0.1667, 0.1667, 0.3588], ["C", 0.3333, 0.5, 0.3588], ["C", 0.5, 0.8333, 0.3588], ["C", 0.5, 0.3333, 0.3588], ["C", 0.6667, 0.6667, 0.3588], ["C", 0.8333, 0.0, 0.3588], ["C", 0.6667, 0.1667, 0.3588], ["C", 0.8333, 0.5, 0.3588], ["C", 0.0, 0.8333, 0.3588], ["C", 0.0, 0.3333, 0.3588], ["H", 0.1667, 0.6667, 0.3358], ["H", 0.3333, 0.0, 0.3358], ["H", 0.1667, 0.1667, 0.3358], ["H", 0.3333, 0.5, 0.3358], ["H", 0.5, 0.8333, 0.3358], ["H", 0.5, 0.3333, 0.3358], ["H", 0.6667, 0.6667, 0.3358], ["H", 0.8333, 0.0, 0.3358], ["H", 0.6667, 0.1667, 0.3358], ["H", 0.8333, 0.5, 0.3358], ["H", 0.0, 0.8333, 0.3358], ["H", 0.0, 0.3333, 0.3358], ["Si", 0.0068, 0.4976, 0.9996], ["Si", 0.1642, 0.8309, 0.9994], ["Si", 0.0035, 0.0028, 0.9988], ["Si", 0.1661, 0.3319, 0.0038], ["Si", 0.3324, 0.6685, 0.0039], ["Si", 0.3378, 0.1726, 0.9988], ["Si", 0.5005, 0.5044, 0.9989], ["Si", 0.6653, 0.8336, 0.0], ["Si", 0.4978, 0.9992, 0.9964], ["Si", 0.67, 0.3359, 0.9961], ["Si", 0.8347, 0.6675, 0.9985], ["Si", 0.8333, 0.1644, 0.9985], ["C", 0.1662, 0.667, 0.0146], ["C", 0.3333, 0.0011, 0.0121], ["C", 0.1696, 0.1667, 0.014], ["C", 0.3332, 0.5005, 0.0142], ["C", 0.5005, 0.8365, 0.0137], ["C", 0.5046, 0.3383, 0.0123], ["C", 0.6675, 0.6677, 0.0132], ["C", 0.8343, 0.9996, 0.0131], ["C", 0.6656, 0.1664, 0.0114], ["C", 0.837, 0.5001, 0.0119], ["C", 0.9999, 0.8344, 0.0132], ["C", 0.9982, 0.3296, 0.0144], ["Si", 0.1664, 0.667, 0.0546], ["Si", 0.3338, 0.0005, 0.0531], ["Si", 0.1671, 0.1663, 0.0544], ["Si", 0.3334, 0.5, 0.0548], ["Si", 0.5, 0.8345, 0.0541], ["Si", 0.5016, 0.3344, 0.0532], ["Si", 0.6672, 0.6667, 0.0537], ["Si", 0.8335, 0.9998, 0.0536], ["Si", 0.666, 0.1666, 0.0527], ["Si", 0.8335, 0.4997, 0.053], ["Si", 0.9997, 0.8335, 0.0536], ["Si", 0.9991, 0.3323, 0.0545], ["C", 0.1667, 0.5, 0.0675], ["C", 0.3333, 0.8333, 0.0675], ["C", 0.1667, 1.0, 0.0675], ["C", 0.3333, 0.3333, 0.0675], ["C", 0.5, 0.6667, 0.0675], ["C", 0.5, 0.1667, 0.0675], ["C", 0.6667, 0.5, 0.0675], ["C", 0.8333, 0.8333, 0.0675], ["C", 0.6667, 1.0, 0.0675], ["C", 0.8333, 0.3333, 0.0675], ["C", 0.0, 0.6667, 0.0675], ["C", 0.0, 0.1667, 0.0675], ["Si", 0.1667, 0.5, 0.1082], ["Si", 0.3333, 0.8333, 0.1082], ["Si", 0.1667, 1.0, 0.1082], ["Si", 0.3333, 0.3333, 0.1082], ["Si", 0.5, 0.6667, 0.1082], ["Si", 0.5, 0.1667, 0.1082], ["Si", 0.6667, 0.5, 0.1082], ["Si", 0.8333, 0.8333, 0.1082], ["Si", 0.6667, 1.0, 0.1082], ["Si", 0.8333, 0.3333, 0.1082], ["Si", 0.0, 0.6667, 0.1082], ["Si", 0.0, 0.1667, 0.1082], ["C", 0.1667, 0.6667, 0.1217], ["C", 0.3333, 0.0, 0.1217], ["C", 0.1667, 0.1667, 0.1217], ["C", 0.3333, 0.5, 0.1217], ["C", 0.5, 0.8333, 0.1217], ["C", 0.5, 0.3333, 0.1217], ["C", 0.6667, 0.6667, 0.1217], ["C", 0.8333, 0.0, 0.1217], ["C", 0.6667, 0.1667, 0.1217], ["C", 0.8333, 0.5, 0.1217], ["C", 0.0, 0.8333, 0.1217], ["C", 0.0, 0.3333, 0.1217], ["Si", 0.1667, 0.6667, 0.1623], ["Si", 0.3333, 0.0, 0.1623], ["Si", 0.1667, 0.1667, 0.1623], ["Si", 0.3333, 0.5, 0.1623], ["Si", 0.5, 0.8333, 0.1623], ["Si", 0.5, 0.3333, 0.1623], ["Si", 0.6667, 0.6667, 0.1623], ["Si", 0.8333, 0.0, 0.1623], ["Si", 0.6667, 0.1667, 0.1623], ["Si", 0.8333, 0.5, 0.1623], ["Si", 0.0, 0.8333, 0.1623], ["Si", 0.0, 0.3333, 0.1623], ["C", 1.0, 0.5, 0.1757], ["C", 0.1667, 0.8333, 0.1757], ["C", 0.0, 0.0, 0.1757], ["C", 0.1667, 0.3333, 0.1757], ["C", 0.3333, 0.6667, 0.1757], ["C", 0.3333, 0.1667, 0.1757], ["C", 0.5, 0.5, 0.1757], ["C", 0.6667, 0.8333, 0.1757], ["C", 0.5, 1.0, 0.1757], ["C", 0.6667, 0.3333, 0.1757], ["C", 0.8333, 0.6667, 0.1757], ["C", 0.8333, 0.1667, 0.1757], ["Si", 1.0, 0.5, 0.2164], ["Si", 0.1667, 0.8333, 0.2164], ["Si", 0.0, 0.0, 0.2164], ["Si", 0.1667, 0.3333, 0.2164], ["Si", 0.3333, 0.6667, 0.2164], ["Si", 0.3333, 0.1667, 0.2164], ["Si", 0.5, 0.5, 0.2164], ["Si", 0.6667, 0.8333, 0.2164], ["Si", 0.5, 1.0, 0.2164], ["Si", 0.6667, 0.3333, 0.2164], ["Si", 0.8333, 0.6667, 0.2164], ["Si", 0.8333, 0.1667, 0.2164], ["C", 0.1667, 0.6667, 0.2299], ["C", 0.3333, 0.0, 0.2299], ["C", 0.1667, 0.1667, 0.2299], ["C", 0.3333, 0.5, 0.2299], ["C", 0.5, 0.8333, 0.2299], ["C", 0.5, 0.3333, 0.2299], ["C", 0.6667, 0.6667, 0.2299], ["C", 0.8333, 0.0, 0.2299], ["C", 0.6667, 0.1667, 0.2299], ["C", 0.8333, 0.5, 0.2299], ["C", 0.0, 0.8333, 0.2299], ["C", 0.0, 0.3333, 0.2299], ["H", 0.1667, 0.6667, 0.2529], ["H", 0.3333, 0.0, 0.2529], ["H", 0.1667, 0.1667, 0.2529], ["H", 0.3333, 0.5, 0.2529], ["H", 0.5, 0.8333, 0.2529], ["H", 0.5, 0.3333, 0.2529], ["H", 0.6667, 0.6667, 0.2529], ["H", 0.8333, 0.0, 0.2529], ["H", 0.6667, 0.1667, 0.2529], ["H", 0.8333, 0.5, 0.2529], ["H", 0.0, 0.8333, 0.2529], ["H", 0.0, 0.3333, 0.2529], ["O", 0.2331, 0.4185, 0.817], ["O", 0.1811, 0.2976, 0.7092], ["La", 0.2505, 0.7794, 0.8053], ["La", 0.9656, 0.5294, 0.7396], ["O", 0.9026, 0.0605, 0.9041], ["La", 0.3451, 0.5136, 0.8683], ["O", 0.1996, 0.6612, 0.8588], ["O", 0.22, 0.1802, 0.9094], ["O", 0.4532, 0.2923, 0.8052], ["O", 0.8052, 0.5053, 0.8919], ["O", 0.4847, 0.4032, 0.8717], ["O", 0.7513, 0.9665, 0.7996], ["O", 0.0736, 0.1567, 0.7541], ["O", 0.7935, 0.3052, 0.6672], ["La", 0.5111, 0.8197, 0.6581], ["O", 0.8436, 0.1664, 0.964], ["O", 0.9747, 0.2143, 0.6682], ["O", 0.5088, 0.3316, 0.6665], ["O", 0.4006, 0.7046, 0.782], ["O", 0.473, 0.0155, 0.7556], ["P", 0.0902, 0.2836, 0.8259], ["La", 0.4768, 0.3735, 0.9247], ["O", 0.9384, 0.359, 0.912], ["La", 0.4794, 0.5419, 0.7947], ["La", 0.0712, 0.2647, 0.9341], ["O", 0.1583, 0.7145, 0.7556], ["O", 0.9727, 0.594, 0.813], ["O", 0.4349, 0.9051, 0.6965], ["La", 0.7169, 0.6206, 0.8646], ["O", 0.7814, 0.4161, 0.7786], ["La", 0.6517, 0.927, 0.8466], ["O", 0.0112, 0.8445, 0.9067], ["O", 0.6763, 0.8337, 0.6238], ["O", 0.8539, 0.8672, 0.8473], ["O", 0.8362, 0.6703, 0.6234], ["La", 0.8842, 0.5766, 0.6621], ["La", 0.6905, 0.1274, 0.7829], ["O", 0.0007, 0.5045, 0.6258], ["O", 0.4897, 0.172, 0.9077], ["O", 0.6429, 0.3404, 0.622], ["P", 0.1624, 0.3118, 0.7422], ["O", 0.3169, 0.3823, 0.7551], ["La", 0.0605, 0.0381, 0.8735], ["La", 0.1024, 0.0464, 0.6469], ["O", 0.0898, 0.1423, 0.8196], ["O", 0.8671, 0.8248, 0.7454], ["La", 0.9102, 0.3876, 0.8643], ["O", 0.8233, 0.169, 0.6247], ["La", 0.3328, 0.14, 0.7718], ["P", 0.7409, 0.7111, 0.7275], ["P", 0.8102, 0.5068, 0.8062], ["O", 0.165, 0.9343, 0.7981], ["La", 0.8948, 0.0434, 0.7135], ["La", 0.8266, 0.852, 0.932], ["La", 0.4345, 0.6985, 0.9367], ["O", 0.4855, 0.5181, 0.9647], ["La", 0.1669, 0.4749, 0.6631], ["O", 0.3678, 0.1965, 0.6226], ["La", 0.5004, 0.1894, 0.8534], ["O", 0.0925, 0.2958, 0.8599], ["O", 0.8354, 0.6702, 0.9638], ["O", 0.4904, 0.9878, 0.9614], ["O", 0.339, 0.1862, 0.9643], ["O", 0.2849, 0.9251, 0.8708], ["O", 0.1539, 0.8721, 0.6248], ["O", 0.4586, 0.2505, 0.7271], ["O", 0.0979, 0.4087, 0.7468], ["O", 0.9995, 0.9484, 0.6842], ["La", 0.6922, 0.1738, 0.9257], ["O", 0.6726, 0.3396, 0.961], ["O", 0.9545, 0.2844, 0.8158], ["O", 0.4396, 0.807, 0.8826], ["O", 0.0162, 0.0181, 0.9643], ["O", 0.1702, 0.3114, 0.6248], ["O", 0.7188, 0.0471, 0.6732], ["O", 0.7737, 0.1616, 0.7345], ["O", 0.2239, 0.7424, 0.911], ["O", 0.7795, 0.6053, 0.7117], ["O", 0.7323, 0.4053, 0.8321], ["O", 0.4987, 0.9903, 0.6251], ["La", 0.5728, 0.1344, 0.709], ["La", 0.3711, 0.7549, 0.7356], ["O", 0.7511, 0.6137, 0.8041], ["O", 0.0476, 0.5681, 0.6915], ["O", 0.3257, 0.6503, 0.6252], ["O", 0.1541, 0.8113, 0.9651], ["La", 0.4554, 0.4393, 0.7092], ["La", 0.9672, 0.5997, 0.9308], ["La", 0.9261, 0.8986, 0.798], ["O", 0.6941, 0.7891, 0.7057], ["O", 0.5365, 0.6659, 0.839], ["O", 0.3752, 0.5977, 0.6894], ["O", 0.2965, 0.477, 0.9173], ["La", 0.257, 0.9952, 0.9303], ["O", 0.6072, 0.6758, 0.906], ["O", 0.606, 0.6148, 0.7462], ["O", 0.6497, 0.8302, 0.9654], ["P", 0.2848, 0.7872, 0.8802], ["P", 0.826, 0.1875, 0.6581], ["P", 0.5052, 0.3356, 0.6346], ["O", 0.5055, 0.005, 0.8217], ["O", 0.0349, 0.4916, 0.9658], ["O", 0.5001, 0.4704, 0.6231], ["O", 0.6998, 0.1661, 0.8694]]}, "structure_after_r2scan": {"lattice_angstrom": [[9.228, 5.328, 0.0], [-9.228, 5.328, 0.0], [0.0, 0.0, 46.546]], "sites_fractional": [["Si", 0.0001, 0.5027, 0.5913], ["Si", 0.1671, 0.8419, 0.591], ["Si", 0.9991, 0.0003, 0.5784], ["Si", 0.1654, 0.3315, 0.5907], ["Si", 0.3314, 0.6652, 0.5907], ["Si", 0.3386, 0.1668, 0.5869], ["Si", 0.4988, 0.4997, 0.5866], ["Si", 0.6691, 0.8325, 0.5902], ["Si", 0.5, 0.9951, 0.5918], ["Si", 0.666, 0.3348, 0.586], ["Si", 0.8323, 0.6673, 0.5899], ["Si", 0.8333, 0.1708, 0.5891], ["C", 0.1659, 0.671, 0.5773], ["C", 0.3364, 0.0006, 0.5758], ["C", 0.1699, 0.1672, 0.5752], ["C", 0.3311, 0.4982, 0.5757], ["C", 0.5009, 0.8309, 0.5763], ["C", 0.4997, 0.334, 0.5731], ["C", 0.6665, 0.6659, 0.5754], ["C", 0.8323, 0.0035, 0.5749], ["C", 0.6658, 0.1664, 0.5761], ["C", 0.834, 0.5015, 0.5758], ["C", 0.9974, 0.8318, 0.5742], ["C", 0.0006, 0.3353, 0.5764], ["Si", 0.167, 0.6679, 0.5361], ["Si", 0.3343, 0.9993, 0.5353], ["Si", 0.1684, 0.1678, 0.5337], ["Si", 0.3325, 0.5002, 0.5351], ["Si", 0.4994, 0.8322, 0.5358], ["Si", 0.5001, 0.3332, 0.5335], ["Si", 0.6659, 0.6661, 0.5349], ["Si", 0.8318, 0.0005, 0.5337], ["Si", 0.6664, 0.1664, 0.5351], ["Si", 0.8338, 0.5004, 0.535], ["Si", 0.9997, 0.8318, 0.5337], ["Si", 0.0003, 0.3347, 0.5355], ["C", 0.1667, 0.5, 0.5213], ["C", 0.3333, 0.8333, 0.5213], ["C", 0.1667, 1.0, 0.5213], ["C", 0.3333, 0.3333, 0.5213], ["C", 0.5, 0.6667, 0.5213], ["C", 0.5, 0.1667, 0.5213], ["C", 0.6667, 0.5, 0.5213], ["C", 0.8333, 0.8333, 0.5213], ["C", 0.6667, 1.0, 0.5213], ["C", 0.8333, 0.3333, 0.5213], ["C", 0.0, 0.6667, 0.5213], ["C", 0.0, 0.1667, 0.5213], ["Si", 0.1667, 0.5, 0.4806], ["Si", 0.3333, 0.8333, 0.4806], ["Si", 0.1667, 1.0, 0.4806], ["Si", 0.3333, 0.3333, 0.4806], ["Si", 0.5, 0.6667, 0.4806], ["Si", 0.5, 0.1667, 0.4806], ["Si", 0.6667, 0.5, 0.4806], ["Si", 0.8333, 0.8333, 0.4806], ["Si", 0.6667, 1.0, 0.4806], ["Si", 0.8333, 0.3333, 0.4806], ["Si", 0.0, 0.6667, 0.4806], ["Si", 0.0, 0.1667, 0.4806], ["C", 0.1667, 0.6667, 0.467], ["C", 0.3333, 0.0, 0.467], ["C", 0.1667, 0.1667, 0.467], ["C", 0.3333, 0.5, 0.467], ["C", 0.5, 0.8333, 0.467], ["C", 0.5, 0.3333, 0.467], ["C", 0.6667, 0.6667, 0.467], ["C", 0.8333, 0.0, 0.467], ["C", 0.6667, 0.1667, 0.467], ["C", 0.8333, 0.5, 0.467], ["C", 0.0, 0.8333, 0.467], ["C", 0.0, 0.3333, 0.467], ["Si", 0.1667, 0.6667, 0.4265], ["Si", 0.3333, 0.0, 0.4265], ["Si", 0.1667, 0.1667, 0.4265], ["Si", 0.3333, 0.5, 0.4265], ["Si", 0.5, 0.8333, 0.4265], ["Si", 0.5, 0.3333, 0.4265], ["Si", 0.6667, 0.6667, 0.4265], ["Si", 0.8333, 0.0, 0.4265], ["Si", 0.6667, 0.1667, 0.4265], ["Si", 0.8333, 0.5, 0.4265], ["Si", 0.0, 0.8333, 0.4265], ["Si", 0.0, 0.3333, 0.4265], ["C", 1.0, 0.5, 0.4131], ["C", 0.1667, 0.8333, 0.4131], ["C", 0.0, 0.0, 0.4131], ["C", 0.1667, 0.3333, 0.4131], ["C", 0.3333, 0.6667, 0.4131], ["C", 0.3333, 0.1667, 0.4131], ["C", 0.5, 0.5, 0.4131], ["C", 0.6667, 0.8333, 0.4131], ["C", 0.5, 1.0, 0.4131], ["C", 0.6667, 0.3333, 0.4131], ["C", 0.8333, 0.6667, 0.4131], ["C", 0.8333, 0.1667, 0.4131], ["Si", 1.0, 0.5, 0.3724], ["Si", 0.1667, 0.8333, 0.3724], ["Si", 0.0, 0.0, 0.3724], ["Si", 0.1667, 0.3333, 0.3724], ["Si", 0.3333, 0.6667, 0.3724], ["Si", 0.3333, 0.1667, 0.3724], ["Si", 0.5, 0.5, 0.3724], ["Si", 0.6667, 0.8333, 0.3724], ["Si", 0.5, 1.0, 0.3724], ["Si", 0.6667, 0.3333, 0.3724], ["Si", 0.8333, 0.6667, 0.3724], ["Si", 0.8333, 0.1667, 0.3724], ["C", 0.1667, 0.6667, 0.3588], ["C", 0.3333, 0.0, 0.3588], ["C", 0.1667, 0.1667, 0.3588], ["C", 0.3333, 0.5, 0.3588], ["C", 0.5, 0.8333, 0.3588], ["C", 0.5, 0.3333, 0.3588], ["C", 0.6667, 0.6667, 0.3588], ["C", 0.8333, 0.0, 0.3588], ["C", 0.6667, 0.1667, 0.3588], ["C", 0.8333, 0.5, 0.3588], ["C", 0.0, 0.8333, 0.3588], ["C", 0.0, 0.3333, 0.3588], ["H", 0.1667, 0.6667, 0.3358], ["H", 0.3333, 0.0, 0.3358], ["H", 0.1667, 0.1667, 0.3358], ["H", 0.3333, 0.5, 0.3358], ["H", 0.5, 0.8333, 0.3358], ["H", 0.5, 0.3333, 0.3358], ["H", 0.6667, 0.6667, 0.3358], ["H", 0.8333, 0.0, 0.3358], ["H", 0.6667, 0.1667, 0.3358], ["H", 0.8333, 0.5, 0.3358], ["H", 0.0, 0.8333, 0.3358], ["H", 0.0, 0.3333, 0.3358], ["Si", 0.0075, 0.4978, 0.9996], ["Si", 0.1642, 0.8325, 0.9994], ["Si", 0.0006, 0.0001, 0.9988], ["Si", 0.1644, 0.3313, 0.0088], ["Si", 0.3311, 0.6686, 0.009], ["Si", 0.3387, 0.172, 0.9984], ["Si", 0.5028, 0.5032, 0.9988], ["Si", 0.6669, 0.8318, 0.9996], ["Si", 0.4971, 0.9997, 0.9963], ["Si", 0.6705, 0.3348, 0.9963], ["Si", 0.8354, 0.666, 0.9986], ["Si", 0.8319, 0.162, 0.9985], ["C", 0.1656, 0.6675, 0.015], ["C", 0.3332, 0.0012, 0.0122], ["C", 0.1691, 0.1668, 0.0136], ["C", 0.3331, 0.5003, 0.0143], ["C", 0.5001, 0.8346, 0.0131], ["C", 0.5043, 0.3372, 0.0123], ["C", 0.6679, 0.6664, 0.0132], ["C", 0.8331, 0.9983, 0.0132], ["C", 0.6655, 0.1652, 0.0115], ["C", 0.8379, 0.4991, 0.012], ["C", 0.9998, 0.834, 0.0133], ["C", 0.9972, 0.329, 0.0146], ["Si", 0.1656, 0.6675, 0.0552], ["Si", 0.3341, 0.0011, 0.0529], ["Si", 0.1666, 0.1654, 0.0547], ["Si", 0.334, 0.4999, 0.0559], ["Si", 0.5005, 0.8349, 0.0545], ["Si", 0.5024, 0.3342, 0.0529], ["Si", 0.6681, 0.6664, 0.0534], ["Si", 0.833, 0.9989, 0.0534], ["Si", 0.6656, 0.1663, 0.0525], ["Si", 0.8336, 0.4995, 0.0528], ["Si", 0.9993, 0.8335, 0.0534], ["Si", 0.9978, 0.3317, 0.055], ["C", 0.1667, 0.5, 0.0675], ["C", 0.3333, 0.8333, 0.0675], ["C", 0.1667, 1.0, 0.0675], ["C", 0.3333, 0.3333, 0.0675], ["C", 0.5, 0.6667, 0.0675], ["C", 0.5, 0.1667, 0.0675], ["C", 0.6667, 0.5, 0.0675], ["C", 0.8333, 0.8333, 0.0675], ["C", 0.6667, 1.0, 0.0675], ["C", 0.8333, 0.3333, 0.0675], ["C", 0.0, 0.6667, 0.0675], ["C", 0.0, 0.1667, 0.0675], ["Si", 0.1667, 0.5, 0.1082], ["Si", 0.3333, 0.8333, 0.1082], ["Si", 0.1667, 1.0, 0.1082], ["Si", 0.3333, 0.3333, 0.1082], ["Si", 0.5, 0.6667, 0.1082], ["Si", 0.5, 0.1667, 0.1082], ["Si", 0.6667, 0.5, 0.1082], ["Si", 0.8333, 0.8333, 0.1082], ["Si", 0.6667, 1.0, 0.1082], ["Si", 0.8333, 0.3333, 0.1082], ["Si", 0.0, 0.6667, 0.1082], ["Si", 0.0, 0.1667, 0.1082], ["C", 0.1667, 0.6667, 0.1217], ["C", 0.3333, 0.0, 0.1217], ["C", 0.1667, 0.1667, 0.1217], ["C", 0.3333, 0.5, 0.1217], ["C", 0.5, 0.8333, 0.1217], ["C", 0.5, 0.3333, 0.1217], ["C", 0.6667, 0.6667, 0.1217], ["C", 0.8333, 0.0, 0.1217], ["C", 0.6667, 0.1667, 0.1217], ["C", 0.8333, 0.5, 0.1217], ["C", 0.0, 0.8333, 0.1217], ["C", 0.0, 0.3333, 0.1217], ["Si", 0.1667, 0.6667, 0.1623], ["Si", 0.3333, 0.0, 0.1623], ["Si", 0.1667, 0.1667, 0.1623], ["Si", 0.3333, 0.5, 0.1623], ["Si", 0.5, 0.8333, 0.1623], ["Si", 0.5, 0.3333, 0.1623], ["Si", 0.6667, 0.6667, 0.1623], ["Si", 0.8333, 0.0, 0.1623], ["Si", 0.6667, 0.1667, 0.1623], ["Si", 0.8333, 0.5, 0.1623], ["Si", 0.0, 0.8333, 0.1623], ["Si", 0.0, 0.3333, 0.1623], ["C", 1.0, 0.5, 0.1757], ["C", 0.1667, 0.8333, 0.1757], ["C", 0.0, 0.0, 0.1757], ["C", 0.1667, 0.3333, 0.1757], ["C", 0.3333, 0.6667, 0.1757], ["C", 0.3333, 0.1667, 0.1757], ["C", 0.5, 0.5, 0.1757], ["C", 0.6667, 0.8333, 0.1757], ["C", 0.5, 1.0, 0.1757], ["C", 0.6667, 0.3333, 0.1757], ["C", 0.8333, 0.6667, 0.1757], ["C", 0.8333, 0.1667, 0.1757], ["Si", 1.0, 0.5, 0.2164], ["Si", 0.1667, 0.8333, 0.2164], ["Si", 0.0, 0.0, 0.2164], ["Si", 0.1667, 0.3333, 0.2164], ["Si", 0.3333, 0.6667, 0.2164], ["Si", 0.3333, 0.1667, 0.2164], ["Si", 0.5, 0.5, 0.2164], ["Si", 0.6667, 0.8333, 0.2164], ["Si", 0.5, 1.0, 0.2164], ["Si", 0.6667, 0.3333, 0.2164], ["Si", 0.8333, 0.6667, 0.2164], ["Si", 0.8333, 0.1667, 0.2164], ["C", 0.1667, 0.6667, 0.2299], ["C", 0.3333, 0.0, 0.2299], ["C", 0.1667, 0.1667, 0.2299], ["C", 0.3333, 0.5, 0.2299], ["C", 0.5, 0.8333, 0.2299], ["C", 0.5, 0.3333, 0.2299], ["C", 0.6667, 0.6667, 0.2299], ["C", 0.8333, 0.0, 0.2299], ["C", 0.6667, 0.1667, 0.2299], ["C", 0.8333, 0.5, 0.2299], ["C", 0.0, 0.8333, 0.2299], ["C", 0.0, 0.3333, 0.2299], ["H", 0.1667, 0.6667, 0.2529], ["H", 0.3333, 0.0, 0.2529], ["H", 0.1667, 0.1667, 0.2529], ["H", 0.3333, 0.5, 0.2529], ["H", 0.5, 0.8333, 0.2529], ["H", 0.5, 0.3333, 0.2529], ["H", 0.6667, 0.6667, 0.2529], ["H", 0.8333, 0.0, 0.2529], ["H", 0.6667, 0.1667, 0.2529], ["H", 0.8333, 0.5, 0.2529], ["H", 0.0, 0.8333, 0.2529], ["H", 0.0, 0.3333, 0.2529], ["O", 0.2292, 0.4098, 0.8187], ["O", 0.153, 0.2899, 0.7153], ["La", 0.246, 0.7621, 0.8043], ["La", 0.9775, 0.5126, 0.7425], ["O", 0.9037, 0.0512, 0.9039], ["La", 0.3432, 0.505, 0.8682], ["O", 0.1841, 0.6507, 0.8592], ["O", 0.2195, 0.1669, 0.9085], ["O", 0.4513, 0.278, 0.808], ["O", 0.7876, 0.4865, 0.8948], ["O", 0.4847, 0.3978, 0.8723], ["O", 0.7519, 0.9595, 0.7984], ["O", 0.066, 0.1256, 0.7575], ["O", 0.7681, 0.2808, 0.6657], ["La", 0.5105, 0.8072, 0.6588], ["O", 0.8484, 0.1686, 0.9642], ["O", 0.9691, 0.2152, 0.6693], ["O", 0.5155, 0.342, 0.6664], ["O", 0.4064, 0.6978, 0.7851], ["O", 0.4802, 0.0061, 0.7553], ["P", 0.0882, 0.2728, 0.8277], ["La", 0.4842, 0.3702, 0.9241], ["O", 0.9424, 0.3561, 0.9124], ["La", 0.4764, 0.5295, 0.7957], ["La", 0.0717, 0.2507, 0.9314], ["O", 0.1796, 0.6978, 0.7537], ["O", 0.9727, 0.5861, 0.8036], ["O", 0.4335, 0.8923, 0.6957], ["La", 0.7186, 0.611, 0.8636], ["O", 0.7597, 0.4005, 0.7763], ["La", 0.6519, 0.9182, 0.8452], ["O", 0.0067, 0.8279, 0.9064], ["O", 0.7004, 0.8442, 0.6239], ["O", 0.8553, 0.8573, 0.8464], ["O", 0.8452, 0.6813, 0.6244], ["La", 0.8455, 0.5377, 0.6632], ["La", 0.6964, 0.1258, 0.7828], ["O", 0.9909, 0.4985, 0.6261], ["O", 0.49, 0.1638, 0.9086], ["O", 0.6408, 0.3429, 0.622], ["P", 0.1469, 0.2879, 0.7487], ["O", 0.3062, 0.3572, 0.7588], ["La", 0.0619, 0.022, 0.8721], ["La", 0.9992, 0.9623, 0.6416], ["O", 0.0896, 0.1332, 0.8208], ["O", 0.8455, 0.8033, 0.7437], ["La", 0.909, 0.3765, 0.8646], ["O", 0.8274, 0.1608, 0.6245], ["La", 0.336, 0.1267, 0.7729], ["P", 0.7115, 0.7054, 0.7256], ["P", 0.8066, 0.4999, 0.803], ["O", 0.1632, 0.9212, 0.797], ["La", 0.8954, 0.0462, 0.7147], ["La", 0.8285, 0.8451, 0.9316], ["La", 0.4388, 0.694, 0.9344], ["O", 0.479, 0.5149, 0.9651], ["La", 0.1562, 0.4714, 0.6622], ["O", 0.3656, 0.1982, 0.6232], ["La", 0.5013, 0.1823, 0.8527], ["O", 0.0919, 0.2844, 0.8617], ["O", 0.8354, 0.6659, 0.964], ["O", 0.4891, 0.9849, 0.9617], ["O", 0.3367, 0.1833, 0.9641], ["O", 0.2807, 0.9181, 0.8712], ["O", 0.1505, 0.877, 0.6238], ["O", 0.4392, 0.2267, 0.726], ["O", 0.0741, 0.3699, 0.7593], ["O", 0.9955, 0.9401, 0.6836], ["La", 0.6954, 0.1724, 0.9254], ["O", 0.6735, 0.3377, 0.9614], ["O", 0.95, 0.2715, 0.8184], ["O", 0.4318, 0.7937, 0.8806], ["O", 0.0137, 0.0157, 0.9644], ["O", 0.1605, 0.3084, 0.6247], ["O", 0.72, 0.0316, 0.6724], ["O", 0.7749, 0.1587, 0.7334], ["O", 0.2264, 0.7366, 0.9114], ["O", 0.7287, 0.5959, 0.7063], ["O", 0.7474, 0.4103, 0.8312], ["O", 0.5018, 0.9859, 0.6257], ["La", 0.5653, 0.1229, 0.7082], ["La", 0.4069, 0.7595, 0.7373], ["O", 0.7477, 0.6068, 0.8027], ["O", 0.0105, 0.5368, 0.6918], ["O", 0.3247, 0.6481, 0.6252], ["O", 0.1544, 0.8085, 0.9655], ["La", 0.429, 0.4151, 0.7101], ["La", 0.9663, 0.5919, 0.9305], ["La", 0.9269, 0.8927, 0.796], ["O", 0.6739, 0.8042, 0.7074], ["O", 0.5396, 0.6556, 0.8398], ["O", 0.3661, 0.5806, 0.688], ["O", 0.2968, 0.4688, 0.9179], ["La", 0.2619, 0.9891, 0.9298], ["O", 0.6053, 0.6749, 0.9063], ["O", 0.575, 0.6127, 0.7447], ["O", 0.6504, 0.8291, 0.9652], ["P", 0.2781, 0.7777, 0.8798], ["P", 0.8192, 0.1758, 0.6579], ["P", 0.5015, 0.3369, 0.6347], ["O", 0.5119, 0.0058, 0.8214], ["O", 0.0476, 0.4945, 0.9666], ["O", 0.4993, 0.473, 0.6229], ["O", 0.7025, 0.1581, 0.8705]]}, "definitions": "The barrier for holes is the channel's valence edge less the insulator's, and that for electrons is the insulator's conduction edge less the channel's. By our own rule, the glass's valence edge passes over one filled level for every 20 anions, which in oxides usually puts it 0.2 to 0.7 eV under the highest, and with nitrogen can put it further. Its conduction edge passes over up to as many empty levels that are spread over fewer than ten atoms.", "run_times": ["r²SCAN and HSE06 on the channel's crystal (8 atoms): 8 s on 16 vCPUs (Intel Xeon).", "melt, quench and vibrations of the glass with PET-MAD, 6 runs (97 atoms): 1,382 to 1,600 s each on 4 vCPUs (Intel Xeon).", "r²SCAN relaxation of the glass in the DFT code, 6 runs (97 atoms): 330 to 1,304 s each on 16 vCPUs (Intel Xeon).", "levels of the glass in the DFT code, once with HSE06 and twice with dielectric-dependent PBE0, 6 runs (97 atoms): 269 to 542 s each on 16 vCPUs (AMD EPYC, Intel Xeon).", "melt and quench of the insulator on the channel with PET-MAD, 10 runs (272 atoms): 745 to 1,387 s each on 16 vCPUs (AMD EPYC, Intel Xeon).", "r²SCAN relaxation of the stack in the DFT code, 10 runs (368 atoms): 270 to 1,021 s each on 16 vCPUs (AMD EPYC, Intel Xeon)."]}